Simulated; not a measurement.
{"property": "adsorption energy", "adsorbate": "O3", "adsorbate_name": "ozone", "adsorbate_formula": "O3", "surface": "bare Ru(10-10)", "series": ["Adsorption of oxidants on bare Ru(10-10), changing the oxidant"], "definition": "The energy of the slab with one adsorbate, less those of the relaxed clean slab and the free adsorbate, so that a negative one means binding. It has no zero-point, thermal or spin–orbit term.", "method": "Plane-wave PAW DFT, with a dipole correction and Gaussian smearing of 0.2 eV, extrapolated to none. r²SCAN+rVV10 relaxed the slabs at a cutoff of 570 eV with a Γ-centred 3×3 mesh. rev-vdW-DF2 and vdW-DF2 each relaxed the lowest structure and its references again, with no search of its own (so a looser form may be lower in it) and with the slab scaled to its own lattice, at 510 eV (570 for vdW-DF2). The free adsorbate is in a box, at Γ with 0.01 eV of smearing. The DFT code's cutoffs are the middle of a smooth edge, and its single points have its search for lower electronic states. The slab's runs have no spin, though r²SCAN+rVV10 would lower the clean one's free energy at this smearing by 0.22 eV by making it magnetic, which is probably an artefact.", "slab": "The slab was cut from the bulk crystal, with 8 atomic layers. The lowest 4 are held at the bulk's places. Its cell has 64 Ru, and one adsorbate on one side, which is 1.09 per nm².", "search": "The learned potential PET-MAD with D3 and another learned potential proposed poses from 208 starts and 24 further moves. DFT took a few steps in 9 trials, and went on to relax 5. The search was for the whole molecule, and didn't look for its reactions, whose products may lie much lower. Starts were put in contact, so a barrier may lie between the gas and a structure here.", "known_errors": "Against 16 measured energies of NH₃ and small organic molecules on Cu, Ag, Au and Pt, r²SCAN+rVV10 failed our check. It missed them by 0.22 eV on average (31% of their mean), always binding too strongly, and changes between like cases by 0.22 eV (42%). The other methods' errors in the energies were 11% in rev-vdW-DF2, 34% in vdW-DF2 and 55% in RPBE (4 cases). Against the RPA on its own structures, on Cu, Ru, Mo and TiN, r²SCAN+rVV10 bound molecules more strongly by 0.42 eV on average (44%, in 38 cases), and atoms and radicals by 0.45 eV (12%, in 17). rev-vdW-DF2 did so by 21% and 13%. In 70 random cases, two searches that were at least as thorough as this one differed by over 0.05 eV in five (by up to 1.2 eV, or about 50%), and in a sixth only one of them found a minimum with the molecule whole. So a lower structure is missed in a few per cent or more. In 25 cases, 1.3 to 2 times the area moved the energy by 0.02 eV on average (1%), and 0.19 at most. On ten metallic faces two more held layers moved CO's and O's energies by 0.06 eV on average (2%), and by 0.13 at most.", "adsorption_energy_eV": {"r²SCAN+rVV10": -4.2, "rev-vdW-DF2": -3.86, "vdW-DF2": -3.72}, "agreement": "The 3 functionals agree on the sign. They span 0.48 eV, or 11% of r²SCAN+rVV10's value.", "lower_product_from_another_start": {"about": "So in r²SCAN+rVV10 the whole adsorbate is at best metastable. The barrier to this wasn't calculated and may be high, and other products may lie lower.", "binding": "It is split into 3 × O (bonded to the surface's Ru). Within the adsorbate 2 O–O bonds opened.", "energy_from_the_same_zero_eV": {"r²SCAN+rVV10": -10.73, "rev-vdW-DF2": -10.02, "vdW-DF2": -9.76}}, "log10_of_the_desorption_rate_per_s": {"about": "Only an estimate, which takes the binding energy for the barrier. Its prefactor of 1e16 per second is assumed, and could be off by two or three powers of ten. Each 0.1 eV of error in the energy is about another, and r²SCAN+rVV10 mostly binds too strongly, so the true rate is probably higher, and may lie outside the range. A reaction may come first.", "150 °C": {"r²SCAN+rVV10": -34, "range_over_the_functionals": [-34, -28]}, "300 °C": {"r²SCAN+rVV10": -21, "range_over_the_functionals": [-21, -17]}}, "in_r²SCAN+rVV10": {"geometry": {"about": "A bond here is a distance within 0.4 Å of the sum of two covalent radii, or 0.3 Å with H.", "binding": "2 of its O are each bonded to 1 Ru of the surface.", "bonds_to_the_surface": {"adsorbate O (which had bonds to 1 O) to surface Ru": {"ang": [1.89, 1.89], "bond_index_ICOBI": [0.64, 0.64]}}, "height_of_its_lowest_O_over_the_outermost_Ru_ang": 1.99, "its_most_changed_bonds_free_and_adsorbed_ang": {"O–O": [[1.257, 1.406], [1.257, 1.405]]}, "largest_move_in_the_slab_but_for_H_ang": {"Ru": 0.14}, "shortest_distance_to_its_periodic_images_ang": 8.42}, "parts_of_the_energy_eV": {"straining_the_slab": 0.2, "straining_the_adsorbate": 0.9, "joining_the_two_in_those_shapes": -5.3}, "rVV10's_term_within_the_whole_eV": -0.21, "bader_charges_e": {"net_on_the_adsorbate's_atoms": -0.84, "at_its_closest_bonds_before_and_after": {"adsorbate O (which had bonds to 1 O)": [-0.12, -0.43], "surface Ru": [-0.06, 0.3]}}, "dipole_of_the_free_adsorbate_debye": 0.65, "work_function_clean_and_covered_eV": [4.83, 5.31], "d_band_centre_of_the_clean_site_from_the_fermi_level_eV": {"Ru": -1.62}, "vibrations": {"about": "Harmonic and unscaled. The slab is fixed but for atoms bonded to the adsorbate (unless 6.5 or more times as heavy as their partner), so some modes are partly the slab's. The zero-point change is with all of it fixed. The adsorbed list has only modes with over 12% of their kinetic energy on the adsorbate. Modes against the surface are rough, and those under 100 cm⁻¹ aren't listed.", "free_per_cm": [1244, 1152, 749], "adsorbed_per_cm": [824, 574, 520, 456, 394, 201, 186, 183, 141, 129, 122, 110], "change_of_zero_point_energy_on_adsorption_eV": 0.0}, "structure": {"about": "In Å, from the slab's nearest atom, with z along the outward normal.", "cell_ang": [[10.788, 0.0, 0.0], [-5.394, 8.504, 0.0], [0.0, 0.0, 25.0]], "adsorbate": ["O 0.18 -0.02 1.88", "O 1.36 -0.06 2.64", "O 2.55 -0.02 1.88"], "nearest_atoms_of_the_slab": ["Ru 0.00 0.00 0.00", "Ru 2.73 0.00 0.00", "Ru -2.71 0.00 -0.12", "Ru 5.44 0.00 -0.12", "Ru 1.36 -2.11 -0.82", "Ru 1.36 2.11 -0.82", "Ru 4.06 -2.10 -0.82", "Ru -1.33 -2.10 -0.82", "Ru -1.33 2.10 -0.82", "Ru 4.06 2.10 -0.82"]}}, "as_the_other_functionals_relaxed_it": {"rev-vdW-DF2": {"lattice_longer_by_percent": 0.5, "bond_from_its_O_to_Ru_ang": 1.9}, "vdW-DF2": {"lattice_longer_by_percent": 3.6, "bond_from_its_O_to_Ru_ang": 1.91}}, "orbital_levels_from_the_vacuum_eV": {"about": "An empty level within 1.2 eV of the vacuum is left out.", "r²SCAN+rVV10": {"free_adsorbate": {"highest_filled": -8.2, "lowest_empty": -6.0}}}, "runs_below": "They are those on the slab with its adsorbate, and any that ran out of memory. The references' had like inputs, and are left out with their warnings. The first steps were stopped after six on purpose, which the DFT code can call a failure.", "run_times": ["relaxations with a learned potential, and not DFT (67 atoms): 17 s on one shared H100.", "search for poses with the learned potential PET-MAD-S 1.6.0 and D3 (67 atoms): 540 s on 16 vCPUs (AMD EPYC).", "r²SCAN+rVV10 first steps from several poses in the DFT code, 4 runs (67 atoms): 404 to 1,267 s each on 8 vCPUs (AMD EPYC, Intel Xeon).", "r²SCAN+rVV10 relaxation (67 atoms): 598 s on 8 vCPUs (Intel Xeon).", "r²SCAN+rVV10 forces at displaced structures, for vibrations, in the DFT code (67 atoms): 3,738 s on 8 vCPUs (AMD EPYC).", "r²SCAN+rVV10 single point, 2 runs (67 atoms): 627 to 955 s each on 8 vCPUs (AMD EPYC 9755, Intel Xeon).", "rev-vdW-DF2 relaxation, 2 runs (67 atoms): 286 to 300 s each on 8 vCPUs (AMD EPYC 9755, Intel Xeon).", "rev-vdW-DF2 single point, 2 runs (67 atoms): 161 to 164 s each on 8 vCPUs (AMD EPYC 9755, Intel Xeon).", "vdW-DF2 relaxation, 2 runs (67 atoms): 423 to 504 s each on 8 vCPUs (AMD EPYC 9755, Intel Xeon).", "vdW-DF2 single point, 2 runs (67 atoms): 147 to 181 s each on 8 vCPUs (AMD EPYC 9755, Intel Xeon)."]}